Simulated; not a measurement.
{"formula": "MgHg2Cd2Te5", "space_group": "I-4m2", "property": "point defect", "of": {"defect": "Cd vacancy"}, "method": {"name": "r²SCAN+rVV10 supercell at one k-point, searched from several starting structures in PBEsol, corrected for its size, and set against HSE06's band edges", "program": "VASP 6.6.1, with our DFT code for the band edges and the permittivity, and pydefect 0.10.1 for the correction", "known_error": "This sort of defect wasn't checked systematically, but donors' levels deeper than 0.1 eV were 0.4 eV from measured ones on average, and anion vacancies' 0.6 eV; formation energies were 0.5 eV off for Schottky and Frenkel pairs, nearly all in halides, and a like calculation of neutral oxygen vacancies was 0.8 eV off."}, "notes": ["Charges from +4 to −2 were calculated, in a supercell of 50 atoms whose images lie 10.3 Å apart. There, at one mean-value k-point, away from Γ, VASP relaxed 36 defect structures with PBEsol, and then, with r²SCAN+rVV10, the best at each charge that the defect held. A relaxation stops, often at its first step in the second functional, once it is predicted to gain under 4 meV more in the first or 8 meV in the second, and that gain is counted. One that runs out of steps may have up to 50 meV left. The size correction (after Kumagai and Oba) uses a static permittivity taken as 12.0 to 14.0 by axis. In our DFT code's perturbation theory with r²SCAN a polar vibration is too near zero in frequency to fix the permittivity, and that vibration is taken as real and very soft.", "The remaining notes are on the crystal's structure and ground state.", "The ground state's two gaps alone don't show whether spin–orbit coupling has inverted the bands.", "Without spin–orbit coupling, a narrow gap in r²SCAN+rVV10 of a compound of Sb, Te, Hg or Tl can be too wide as well as too narrow.", "With spin–orbit coupling a gap in r²SCAN+rVV10 is usually too narrow, unless the bands are inverted, so it needn't be nearer the real one than the gap without."], "caution": "Some of these results are doubtful; see the notes after them.", "structure": {"cell": {"a": 4.606, "c": 32.434}, "sites": [["Mg", "2a", 0, 0, 0], ["Hg", "4e", 0, 0, 0.1997], ["Cd", "4e", 0, 0, 0.401], ["Te", "2c", 0, 0.5, 0.25], ["Te", "4f", 0, 0.5, 0.0484], ["Te", "4f", 0, 0.5, 0.6491]], "relaxed_in": "r²SCAN+rVV10", "starting_structure": "a calculated one, made by putting other elements into a structure from the Materials Project or the Crystallography Open Database and relaxing it with the learned potential PET-OMat"}, "values": {"host_band_gap_eV": 1.05, "stable_charges": [2, 0, -2], "further_charges_may_be_stable": true, "transition_levels": [{"charges": "+2/0", "above_valence_band_eV": 0.17, "below_conduction_band_eV": 0.88}, {"charges": "0/-2", "above_valence_band_eV": 0.19, "below_conduction_band_eV": 0.85}], "formation_energy_with_fermi_level_at_valence_band_top_eV": {"+4": 2.15, "+3": 1.71, "+2": 1.56, "+1": 2.11, "0": 1.89, "-2": 2.28}, "formation_energy_with_fermi_level_in_mid_gap_eV": 1.23, "growth_for_these_energies": {"favours_the_defect": "most", "chemical_potentials_from_elements_at_0_K_eV": {"Cd": -0.94}, "in_equilibrium_with": ["solid CdTe from the Materials Project", "solid MgTe from the Materials Project", "solid MgTe₂ from the Materials Project"]}, "opposite_growth": {"chemical_potentials_from_elements_at_0_K_eV": {"Cd": -0.71}, "in_equilibrium_with": ["elemental Hg", "solid CdTe from the Materials Project", "solid HgTe from the Materials Project"], "adds_to_formation_energy_eV": 0.23}}, "ground_state": {"method": "r²SCAN+rVV10", "program": "our DFT code", "energy_above_hull_meV_per_atom": 4, "magnetic_order": "none"}, "notes_on_the_results": {"notes": ["Aligned by the mean electrostatic potential, HSE06's valence-band top lies 0.22 eV below r²SCAN+rVV10's, and its conduction-band bottom 0.17 eV above r²SCAN+rVV10's, whose gap is 0.65 eV with the supercell's settings. These values leave out spin–orbit coupling, which narrows the ground state's gap by 0.23 eV. Unless it is said below, a deep level stays put while those edges move, so its depth changes by that edge's shift.", "The level (+2/0) takes more than one electron at once (negative U), and there the charge +1 lies 0.38 eV higher. The level (0/−2) takes more than one electron at once, but there the charge −1 lies 0.05 eV higher by a hydrogen-like estimate, so near that a negative U isn't shown.", "At a charge of −2, its 4 nearest Te (at first 2.82 Å away) move about 0.3 Å inwards. At a charge of 0, one Te atom nearby moves 1.1 Å towards the site, and then has 1 Hg at 2.85 Å, 1 Te at 2.85 Å and 1 Cd at 2.89 Å, while one other Te atom moves 0.7 Å towards the site. At a charge of +2, one Te atom nearby moves 3.5 Å, into the empty site, and then has 3 Te at 2.94 Å.", "At a charge of +4 it or the atoms near it can rearrange, but the best such structure that was found misses being stable by 0.59 eV where it comes nearest: one Te atom nearby moves 2.8 Å, into the empty site, and then has 3 Te at 2.81 to 2.85 Å.", "These energies put the crystal 4 meV per atom above its competing phases of other formulas, which is within the functional's error, so it is taken as level with them, which narrows the chemical potentials' range or fixes them.", "At a charge of +1 the defect can capture a hole from the valence-band top, which frees 0.55 eV. Its luminescence isn't settled, since with the atoms held the charge of +2 didn't stay on the defect, so these numbers are only for information. The atoms then rearrange, by 47.3 amu^½ Å in mass-weighted distance, and give 0.54 eV to phonons, so the emission peaks at 0.01 eV. An atom moves by 1.5 Å or more, so that distance is too long if a like site lies nearer. By the forces that set off that motion, the phonons' mean energy is 3 meV, and so the Huang–Rhys factor is 205. That makes the band 0.09 eV wide at half its height in the cold, and 0.39 eV at 300 K. The two states' parabolas cross 0.00 eV up, which is the classical barrier to capture without light. Any error in HSE06's gap passes into these energies. This capture is at the level (+2/+1), 0.55 eV above the valence-band top and 0.50 eV below the conduction-band bottom. That isn't among the levels above, since the state at a charge of +1 misses being stable by 0.38 eV where it comes nearest. In that state, with one unpaired electron and 55% of the atoms' spin on seven Te, one Te atom nearby moves 1.1 Å towards the site, and then has 1 Te at 2.84 Å, 1 Hg at 2.86 Å and 1 Cd at 2.90 Å, while one other Te atom moves 0.7 Å towards the site.", "At a charge of 0 or above, the vacancy's holes can bond the anions around it in many ways. So further starting structures brought those anions together, or moved one towards the empty site. The most promising new structures, if any, were also relaxed in r²SCAN+rVV10, and count where it finds them clearly lower. A still lower one isn't ruled out. That near the valence-band top, and at so high a charge, (+2/0) may not lie in the gap at all, given the error of the correction for the cell's size.", "At a charge of +3, where it isn't stable, the last carriers may be the band's own, which only so small a cell holds near the defect. The level (+2/0) lies inside r²SCAN's own valence band, and would leave the gap if it moved with that edge to HSE06's. At a charge of +2 it has in effect become Te on Cd's site beside a vacancy of Te. No barrier to that change was calculated, so a plain vacancy may persist, with other levels. Only the nearest neighbours are listed, so longer bonds may be left out."]}, "run_times": {"this_property": ["Our DFT code, r²SCAN single point, 2 runs (10 atoms): 11 s (25 k-points) and 16 s (128 k-points) on 4 vCPUs (Intel Xeon 6975P-C).", "Our DFT code, r²SCAN single point with band energies (10 atoms, 81 k-points, bands at 53 k-points): 14 s on 16 vCPUs (Intel Xeon).", "Our DFT code, r²SCAN single point with band energies, 2 runs (10 atoms, 81 k-points): 10 s (bands at 4 k-points) and 18 s (bands at 3 k-points) on 4 vCPUs (Intel Xeon 6975P-C).", "Our DFT code, HSE06 single point (10 atoms, 49 k-points): 92 s on 16 vCPUs (AMD EPYC).", "Our DFT code, r²SCAN DFPT Γ-point phonons, permittivity and Born charges with their ground state (10 atoms, 128 k-points, further k-points of its own for the field's response): 8 s on one H100 GPU.", "pydefect, finite-size charge corrections, 37 runs: 2 to 3 s each on 4 vCPUs (AMD EPYC), summing to 93 s.", "Its runs, timed or not, include those on the perfect crystal, and any on an element, but not those behind its hull of competing phases."]}}